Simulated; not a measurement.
{"formula": "GdTiGe", "space_group": "I4/mmm", "property": "orbital make-up of the electronic states", "method": {"name": "r²SCAN, with Löwdin's projections of the states", "program": "our DFT code", "known_error": "In our tests on 61 crystals, our DFT code and VASP agreed within 0.05 eV on a centre and 1 point on a share nine times in ten, but another choice of orbitals often changes a share by 10 to 60% of itself, and typically moves a centre by 0.1 eV, or by 0.3 for an early metal's d and 0.7 for a metal's p."}, "notes": ["Our DFT code projects the states on free atoms' orbitals, made orthogonal by Löwdin's method, and our own script averages over energy, so counts and shares are approximate.", "A shell's centre is the mean energy of the middle 80% of its filled states, over all its element's atoms, and its marks are the means around their 10% and 90% points. Its count includes its share of the bonds, so a formally empty shell has one too.", "r²SCAN puts Gd's filled 4f states about 3 eV too high, and its empty ones too low.", "Energies are from the Fermi level, and states are counted down to −12 eV, or −17 for Gd 5d, Ti 3d, Ge 4s and Ge 4p. A shell may have gaps between its marks, so its centre is a mean and needn't be a level. Weight in a distant band can pull a mark far out, and the centre too.", "Densities of states are of both spins, and are converged to about 5%, except beside narrow peaks and in dips. Those at the Fermi level are averaged over about 0.1 eV, so beside a steep edge they take in its tail.", "The rest of the states lies in shells that aren't named, such as most elements' outer s, or in no orbital, as between the atoms. Most metals' empty p shells aren't projected on, so their neighbours' counts and shares take in part of that weight.", "The d shell of Gd is wide enough to take in part of the neighbours' states, so its weight in the filled states and at the Fermi level can be too high.", "These states are calculated without spin–orbit coupling, which would split Gd 4f.", "The remaining notes are on the crystal's structure and ground state.", "r²SCAN can give a metal moments that are too large, or that the real one lacks, and can choose the wrong order."], "structure": {"cell": {"a": 4.073, "c": 15.552}, "sites": [["Gd", "4e", 0, 0, 0.1753], ["Ti", "4c", 0, 0.5, 0], ["Ge", "4e", 0, 0, 0.38]], "relaxed_in": "r²SCAN", "starting_structure": "a measured one from the Crystallography Open Database"}, "values": {"filled_shells": {"Gd 5d": {"electrons_per_atom": 2.2, "centre_eV": -1.82, "lower_mark_eV": -6.2, "upper_mark_eV": -0.5}, "Gd 4f": {"electrons_per_atom": 7.0, "centre_eV": -5.13, "lower_mark_eV": -5.2, "upper_mark_eV": -5.1}, "Ti 3d": {"electrons_per_atom": 2.8, "centre_eV": -1.44, "lower_mark_eV": -3.6, "upper_mark_eV": -0.4}, "Ge 4s": {"electrons_per_atom": 1.4, "centre_eV": -8.48, "lower_mark_eV": -9.2, "upper_mark_eV": -6.7}, "Ge 4p": {"electrons_per_atom": 3.2, "centre_eV": -2.24, "lower_mark_eV": -3.8, "upper_mark_eV": -1.0}}, "states_at_the_fermi_level_per_eV_per_atom": 0.32, "mean_states_per_eV_per_atom_in_ranges_from_the_fermi_level": {"−1.5 to 0 eV": 0.78, "−0.3 to 0 eV": 0.43, "0 to 0.3 eV": 0.29, "0 to 1.5 eV": 0.76}, "shares_at_the_fermi_level_percent": {"Ti 3d": 57, "Gd 5d": 29, "Ge 4p": 6, "Gd 4f": 1, "the rest": 7}, "states_at_the_fermi_level_per_eV_per_atom_of_its_element": {"Gd 5d": 0.28, "Gd 4f": 0.005, "Ti 3d": 0.55, "Ge 4s": 0.002, "Ge 4p": 0.058}}, "ground_state": {"method": "r²SCAN", "program": "our DFT code", "energy_above_hull_meV_per_atom": 0, "magnetic_order": "ferromagnetic"}, "notes_on_the_results": {"notes": ["Within 1.5 eV of the Fermi level the density of states, per eV and atom and averaged over about 0.1 eV, is highest (1.27) at −0.80 eV. It stays above half of that from −2.18 to −0.43 eV, which reaches beyond those 1.5 eV. Within 1.5 eV of the Fermi level it is lowest (0.29) at +0.10 eV."]}, "run_times": {"this_property": ["Our DFT code, r²SCAN single point with density of states (6 atoms, 9×9×9 k-mesh, 17×17×17 k-mesh for the density of states, spin-polarised): 54 s on 16 vCPUs (AMD EPYC)."]}}